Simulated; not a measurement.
{"formula": "Sc5CoNi2In2", "space_group": "P4/mbm", "property": "relaxed structure and formation energy", "method": {"name": "r²SCAN", "program": "dft", "known_error": "On magnetic metals in our tests, it missed measured formation enthalpies by 0.08 eV per atom and volumes by 2% on average. Its competing phases and elements may have used any of our builds. Put on one zero, their energies agreed within 0.13 meV per atom in nine of ten, but about one magnetic run in fifty ended in another state."}, "notes": ["A learned potential took the relaxation's first steps, and DFT finished it. No distortion of lower symmetry was looked for, except any that an order of spins or orbitals brings, so the crystal may be unstable against one.", "The hull is built from a list of measured and predicted phases of these elements, in the same method. Most of those were relaxed by a learned potential and then loosely by DFT, which in a few left the potential's cell as it was.", "In our tests the cohesive energies of 22 transition metals missed by 0.4 eV per atom on average, and a compound carries its elements' errors in proportion.", "The states at the Fermi level are averaged over about 0.1 eV.", "A label such as Sc1 counts that element's sites, in the structure's order.", "Our list of phases has no other structure of this formula, so none was compared.", "r²SCAN puts the magnetic metals Cr, Fe and Co too low in energy beside many of their compounds, so one that has been made can seem unstable, most of all where that element is among its competing phases. In our tests, the formation energies of CoSb, Co₂P, Zr₂Co, HfCo₂, FeGe, FeSi and Cr₃Si lay about 0.1 to 0.2 eV per atom above measured ones, but those of Pt's alloys with Cr or Fe (CrPt₃, FePt, FePt₃ and Fe₃Pt) lay about as far below.", "r²SCAN can give a metal moments that are too large, or that the real one lacks, and can choose the wrong order."], "structure": {"cell": {"a": 10.801, "c": 3.205}, "sites": [["Sc", "2c", 0, 0.5, 0.5], ["Sc", "8j", 0.0641, 0.1953, 0.5], ["Co", "2a", 0, 0, 0], ["Ni", "4g", 0.3681, 0.8681, 0], ["In", "4g", 0.1764, 0.6764, 0]], "relaxed_in": "r²SCAN", "before_relaxation": {"source": "a calculated one from the Alexandria database", "space_group": "P4/mbm", "cell": {"a": 10.87, "c": 3.199}, "sites": [["Sc", "2c", 0, 0.5, 0.5], ["Sc", "8j", 0.0629, 0.1929, 0.5], ["Co", "2a", 0, 0, 0], ["Ni", "4g", 0.3671, 0.8671, 0], ["In", "4g", 0.1764, 0.6764, 0]]}}, "values": {"formation_energy_eV_per_atom": -0.408, "energy_above_hull_meV_per_atom": 90, "cohesive_energy_eV_per_atom": 4.3, "band_gap_eV": 0.0, "states_at_fermi_level_per_eV_per_atom": 0.61, "unenhanced_sommerfeld_coefficient_mJ_per_K2_per_mol_of_atoms": 1.43, "density_g_per_cm3": 5.6, "volume_Å3_per_atom": 18.69, "magnetic_order": "antiferromagnetic", "kind_of_order_is_decided_in_this_method": true, "net_moment_μB_per_formula_unit": 0.0, "dimensions_of_bonding": 3, "is_polar": false, "nearest_neighbours_Å": {"Sc–Ni": 2.57, "Sc–Co": 2.74, "Ni–In": 2.93}, "neighbours": {"Sc1": "4 Ni at 2.57 Å, 4 In at 3.14 Å and 6 Sc (2 at 3.20 and 4 at 3.36 Å)", "Sc2": "2 Ni at 2.57 Å, 2 Co at 2.74 Å, 5 Sc (2 at 3.14, 2 at 3.20 and 1 at 3.36 Å) and 4 In (2 at 3.23 and 2 at 3.35 Å)", "Co": "8 Sc at 2.74 Å [cube]", "Ni": "6 Sc at 2.57 Å, 3 In (1 at 2.93 and 2 at 3.37 Å) and 2 Ni at 3.20 Å", "In": "3 Ni (1 at 2.93 and 2 at 3.37 Å), 10 Sc (2 at 3.14, 4 at 3.23 and 4 at 3.35 Å) and 2 In at 3.20 Å"}, "shortest_distances_of_other_pairs_Å": {"Co–Co": 3.2, "Co–In": 3.98}, "lowest_mixture_of_other_formulas": [{"formula": "Sc5Ni2In4", "space_group": "Pbam", "share_of_atoms": 0.463, "formation_energy_eV_per_atom": -0.594, "structure_is_from": "the Materials Project"}, {"formula": "Sc2CoNi", "space_group": "P4/mmm", "share_of_atoms": 0.395, "formation_energy_eV_per_atom": -0.401, "structure_is_from": "Alexandria"}, {"formula": "Sc8NiIn3", "space_group": "P6_3mc", "share_of_atoms": 0.126, "formation_energy_eV_per_atom": -0.453, "structure_is_by_analogy": true}, {"formula": "Sc6CoNi5", "space_group": "Cmmm", "share_of_atoms": 0.016, "formation_energy_eV_per_atom": -0.438, "structure_is_from": "Alexandria"}], "energy_above_that_mixture_meV_per_atom": 90}, "notes_on_the_results": {"notes": ["The formation energy is relative to hcp Sc (ferromagnetic in r²SCAN, unlike the real metal; the moments lower that metal by about 40 meV per Sc atom), ferromagnetic fcc Co (lower in r²SCAN than its usual form), ferromagnetic fcc Ni and tetragonal In."]}, "run_times": {"relaxation_and_ground_state": ["The learned potential PET-OMat, first guess at the structure, which DFT may not use (20 atoms): 8 s on 4 vCPUs (AMD EPYC).", "r²SCAN single point, 2 runs (20 atoms): 28 s (126 k-points, light settings) and 39 s (32 k-points, spin-polarised) on 4 vCPUs (Intel Xeon).", "r²SCAN single point, 12 runs (spin-polarised): from 19 s (20 atoms, 126 k-points, light settings) to 3.6 min (40 atoms, 96 k-points, light settings) on 16 vCPUs (Intel Xeon), summing to 14 min.", "r²SCAN relaxation (20 atoms, 108 k-points, spin-polarised, 5 steps): 62 s on 16 vCPUs (Intel Xeon).", "r²SCAN single point with band energies (20 atoms, 256 k-points, bands at 106 k-points, spin-polarised): 2.2 min on 16 vCPUs (Intel Xeon).", "Together these used 4.7 vCPU-hours."]}}